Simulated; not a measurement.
{"series": "On ZnF₂(110), a reagent hands one Br to one Zn atom, and leaves with one of the surface's halogen atoms", "what_changes": "the reagent", "about": "These values are gathered from the members' own records, and the series may have further members that aren't given here. A pair of members is compared in the methods that have both. The methods disagree on it if two put it in opposite orders, each by more than any stated margin, and it's otherwise too close to tell if one is within that margin. Signs are counted likewise. A percentage is null where the mean size is within the margin. Agreement between methods doesn't show that they're right.", "quantities": [{"quantity": "the barrier from the lowest earlier minimum on the surface to the saddle, in eV", "methods_and_checks": ["A model of a step in thermal atomic layer etching. Materials and reagents are varied systematically, so this pair needn't be a known or workable etch. A star marks what is bound to the surface. Each gas is the one written molecule, though some would condense or form dimers, as those of Al and Ga do strongly. Plane-wave PAW DFT on slabs in the DFT code, with no zero-point terms. A learned potential proposed the structures, r²SCAN+rVV10 converged them, and any other method is a single point on those. This sort missed our check against the temperatures at which chlorosilanes begin to exchange Cl for F on fluoride powders, which tests only an order. Over 14 cases, the path's highest point over the free reagent in r²SCAN+rVV10 put 16 of 22 like pairs (73%) in the measured order, where the mark was 75% and chance gives 50%. No other reagent or sort of surface was tested. Si(CH₃)₄, which doesn't react, lay above SiCl₄ on 5 of the 5 fluorides that have both values, where the mark was 5 of 6. No single step's measured barrier was found. RPBE has no dispersion term, so can put a state that dispersion binds, as it does a large adsorbed molecule, far too high. The methods' agreement is therefore also counted without it. A search with twice the effort and another seed led DFT to a highest saddle or a product over 0.1 eV lower in 8 of 28 repeated cases (by up to 1.19 eV), and to another sort of outcome in 3. On bare oxides alone, it found a lower one in 4 of 7. "], "members": [{"member": "BBr₃", "note": "F* + BBr₃ → Br* + BFBr₂. B goes to a bridging F that isn't bonded to that Zn atom. In r²SCAN+rVV10 this path's own products lie 0.6 eV above the saddle. No path was converged up to one of its minima, so a higher saddle may lie there. Its own record lists a doubt.", "r²SCAN+rVV10": 0.39, "HSE06-D3(BJ)": 0.41, "rev-vdW-DF2": 0.34, "RPBE": 0.29, "ωB97M-V": 0.34}, {"member": "HBr", "note": "F* + HBr → Br* + HF. H goes to a bridging F that isn't bonded to that Zn atom. No saddle was found on its path, and the barrier is unknown."}, {"member": "SiBr₄", "note": "F* + SiBr₄ → Br* + SiFBr₃. Si goes to a bridging F that isn't bonded to that Zn atom.", "r²SCAN+rVV10": 0.7, "HSE06-D3(BJ)": 0.69, "rev-vdW-DF2": 0.63, "RPBE": 0.69, "ωB97M-V": 0.63}], "agreement": {"margin": 0.03, "all methods but RPBE": {"on_each_member's_sign": {"agree": 2, "disagree": 0}, "on_each_pair's_order": {"agree": 1, "disagree": 0}}, "all methods": {"on_each_member's_sign": {"agree": 2, "disagree": 0}, "on_each_pair's_order": {"agree": 1, "disagree": 0}}, "HSE06-D3(BJ) against r²SCAN+rVV10": {"on_each_member's_sign": {"agree": 2, "disagree": 0}, "on_each_pair's_order": {"agree": 1, "disagree": 0}, "mean_difference": 0.005, "mean_absolute_difference_as_percent_of_the_mean_size": 2.8, "mean_absolute_difference_in_changes_between_members_as_percent_of_their_mean_size": 9.7}, "rev-vdW-DF2 against r²SCAN+rVV10": {"on_each_member's_sign": {"agree": 2, "disagree": 0}, "on_each_pair's_order": {"agree": 1, "disagree": 0}, "mean_difference": -0.06, "mean_absolute_difference_as_percent_of_the_mean_size": 11.0, "mean_absolute_difference_in_changes_between_members_as_percent_of_their_mean_size": 6.5}, "ωB97M-V against r²SCAN+rVV10": {"on_each_member's_sign": {"agree": 2, "disagree": 0}, "on_each_pair's_order": {"agree": 1, "disagree": 0}, "mean_difference": -0.06, "mean_absolute_difference_as_percent_of_the_mean_size": 11.0, "mean_absolute_difference_in_changes_between_members_as_percent_of_their_mean_size": 6.5}, "RPBE against r²SCAN+rVV10": {"on_each_member's_sign": {"agree": 2, "disagree": 0}, "on_each_pair's_order": {"agree": 1, "disagree": 0}, "mean_difference": -0.055, "mean_absolute_difference_as_percent_of_the_mean_size": 10.1, "mean_absolute_difference_in_changes_between_members_as_percent_of_their_mean_size": 29.0}}}, {"quantity": "the saddle's energy from the gas, in eV", "methods_and_checks": ["A model of a step in thermal atomic layer etching. Materials and reagents are varied systematically, so this pair needn't be a known or workable etch. A star marks what is bound to the surface. Each gas is the one written molecule, though some would condense or form dimers, as those of Al and Ga do strongly. Plane-wave PAW DFT on slabs in the DFT code, with no zero-point terms. A learned potential proposed the structures, r²SCAN+rVV10 converged them, and any other method is a single point on those. This sort missed our check against the temperatures at which chlorosilanes begin to exchange Cl for F on fluoride powders, which tests only an order. Over 14 cases, the path's highest point over the free reagent in r²SCAN+rVV10 put 16 of 22 like pairs (73%) in the measured order, where the mark was 75% and chance gives 50%. No other reagent or sort of surface was tested. Si(CH₃)₄, which doesn't react, lay above SiCl₄ on 5 of the 5 fluorides that have both values, where the mark was 5 of 6. No single step's measured barrier was found. RPBE has no dispersion term, so can put a state that dispersion binds, as it does a large adsorbed molecule, far too high. The methods' agreement is therefore also counted without it. A search with twice the effort and another seed led DFT to a highest saddle or a product over 0.1 eV lower in 8 of 28 repeated cases (by up to 1.19 eV), and to another sort of outcome in 3. On bare oxides alone, it found a lower one in 4 of 7. "], "members": [{"member": "BBr₃", "note": "F* + BBr₃ → Br* + BFBr₂. B goes to a bridging F that isn't bonded to that Zn atom. In r²SCAN+rVV10 this path's own products lie 0.6 eV above the saddle. No path was converged up to one of its minima, so a higher saddle may lie there. Its own record lists a doubt.", "r²SCAN+rVV10": -1.19, "HSE06-D3(BJ)": -1.14, "rev-vdW-DF2": -0.95, "RPBE": 0.11, "ωB97M-V": -1.18}, {"member": "HBr", "note": "F* + HBr → Br* + HF. H goes to a bridging F that isn't bonded to that Zn atom. No saddle was found on its path, and the barrier is unknown."}, {"member": "SiBr₄", "note": "F* + SiBr₄ → Br* + SiFBr₃. Si goes to a bridging F that isn't bonded to that Zn atom.", "r²SCAN+rVV10": -0.25, "HSE06-D3(BJ)": -0.23, "rev-vdW-DF2": -0.08, "RPBE": 1.05, "ωB97M-V": -0.23}], "agreement": {"margin": 0.03, "all methods but RPBE": {"on_each_member's_sign": {"agree": 2, "disagree": 0}, "on_each_pair's_order": {"agree": 1, "disagree": 0}}, "all methods": {"on_each_member's_sign": {"agree": 0, "disagree": 2}, "on_each_pair's_order": {"agree": 1, "disagree": 0}}, "HSE06-D3(BJ) against r²SCAN+rVV10": {"on_each_member's_sign": {"agree": 2, "disagree": 0}, "on_each_pair's_order": {"agree": 1, "disagree": 0}, "mean_difference": 0.035, "mean_absolute_difference_as_percent_of_the_mean_size": 4.9, "mean_absolute_difference_in_changes_between_members_as_percent_of_their_mean_size": 3.2}, "rev-vdW-DF2 against r²SCAN+rVV10": {"on_each_member's_sign": {"agree": 2, "disagree": 0}, "on_each_pair's_order": {"agree": 1, "disagree": 0}, "mean_difference": 0.205, "mean_absolute_difference_as_percent_of_the_mean_size": 28.5, "mean_absolute_difference_in_changes_between_members_as_percent_of_their_mean_size": 7.4}, "ωB97M-V against r²SCAN+rVV10": {"on_each_member's_sign": {"agree": 2, "disagree": 0}, "on_each_pair's_order": {"agree": 1, "disagree": 0}, "mean_difference": 0.015, "mean_absolute_difference_as_percent_of_the_mean_size": 2.1, "mean_absolute_difference_in_changes_between_members_as_percent_of_their_mean_size": 1.1}, "RPBE against r²SCAN+rVV10": {"on_each_member's_sign": {"agree": 0, "disagree": 2}, "on_each_pair's_order": {"agree": 1, "disagree": 0}, "mean_difference": 1.3, "mean_absolute_difference_as_percent_of_the_mean_size": 180.6, "mean_absolute_difference_in_changes_between_members_as_percent_of_their_mean_size": 0.0}}}, {"quantity": "the adsorption energy, in eV", "methods_and_checks": ["A model of a step in thermal atomic layer etching. Materials and reagents are varied systematically, so this pair needn't be a known or workable etch. A star marks what is bound to the surface. Each gas is the one written molecule, though some would condense or form dimers, as those of Al and Ga do strongly. Plane-wave PAW DFT on slabs in the DFT code, with no zero-point terms. A learned potential proposed the structures, r²SCAN+rVV10 converged them, and any other method is a single point on those. This sort missed our check against the temperatures at which chlorosilanes begin to exchange Cl for F on fluoride powders, which tests only an order. Over 14 cases, the path's highest point over the free reagent in r²SCAN+rVV10 put 16 of 22 like pairs (73%) in the measured order, where the mark was 75% and chance gives 50%. No other reagent or sort of surface was tested. Si(CH₃)₄, which doesn't react, lay above SiCl₄ on 5 of the 5 fluorides that have both values, where the mark was 5 of 6. No single step's measured barrier was found. RPBE has no dispersion term, so can put a state that dispersion binds, as it does a large adsorbed molecule, far too high. The methods' agreement is therefore also counted without it. A search with twice the effort and another seed led DFT to a highest saddle or a product over 0.1 eV lower in 8 of 28 repeated cases (by up to 1.19 eV), and to another sort of outcome in 3. On bare oxides alone, it found a lower one in 4 of 7. "], "members": [{"member": "BBr₃", "note": "F* + BBr₃ → Br* + BFBr₂. The gas is bound as an adduct, by its B to the surface's F. Its own record lists a doubt.", "r²SCAN+rVV10": -1.58, "HSE06-D3(BJ)": -1.55, "rev-vdW-DF2": -1.29, "RPBE": -0.18, "ωB97M-V": -1.52}, {"member": "SiBr₄", "note": "F* + SiBr₄ → Br* + SiFBr₃.", "r²SCAN+rVV10": -0.94, "HSE06-D3(BJ)": -0.92, "rev-vdW-DF2": -0.71, "RPBE": 0.36, "ωB97M-V": -0.86}], "agreement": {"margin": 0.03, "all methods but RPBE": {"on_each_member's_sign": {"agree": 2, "disagree": 0}, "on_each_pair's_order": {"agree": 1, "disagree": 0}}, "all methods": {"on_each_member's_sign": {"agree": 1, "disagree": 1}, "on_each_pair's_order": {"agree": 1, "disagree": 0}}, "HSE06-D3(BJ) against r²SCAN+rVV10": {"on_each_member's_sign": {"agree": 2, "disagree": 0}, "on_each_pair's_order": {"agree": 1, "disagree": 0}, "mean_difference": 0.025, "mean_absolute_difference_as_percent_of_the_mean_size": 2.0, "mean_absolute_difference_in_changes_between_members_as_percent_of_their_mean_size": 1.6}, "rev-vdW-DF2 against r²SCAN+rVV10": {"on_each_member's_sign": {"agree": 2, "disagree": 0}, "on_each_pair's_order": {"agree": 1, "disagree": 0}, "mean_difference": 0.26, "mean_absolute_difference_as_percent_of_the_mean_size": 20.6, "mean_absolute_difference_in_changes_between_members_as_percent_of_their_mean_size": 9.4}, "ωB97M-V against r²SCAN+rVV10": {"on_each_member's_sign": {"agree": 2, "disagree": 0}, "on_each_pair's_order": {"agree": 1, "disagree": 0}, "mean_difference": 0.07, "mean_absolute_difference_as_percent_of_the_mean_size": 5.6, "mean_absolute_difference_in_changes_between_members_as_percent_of_their_mean_size": 3.1}, "RPBE against r²SCAN+rVV10": {"on_each_member's_sign": {"agree": 1, "disagree": 1}, "on_each_pair's_order": {"agree": 1, "disagree": 0}, "mean_difference": 1.35, "mean_absolute_difference_as_percent_of_the_mean_size": 107.1, "mean_absolute_difference_in_changes_between_members_as_percent_of_their_mean_size": 15.6}}}, {"quantity": "the reaction energy, in eV", "methods_and_checks": ["A model of a step in thermal atomic layer etching. Materials and reagents are varied systematically, so this pair needn't be a known or workable etch. A star marks what is bound to the surface. Each gas is the one written molecule, though some would condense or form dimers, as those of Al and Ga do strongly. Plane-wave PAW DFT on slabs in the DFT code, with no zero-point terms. A learned potential proposed the structures, r²SCAN+rVV10 converged them, and any other method is a single point on those. This sort missed our check against the temperatures at which chlorosilanes begin to exchange Cl for F on fluoride powders, which tests only an order. Over 14 cases, the path's highest point over the free reagent in r²SCAN+rVV10 put 16 of 22 like pairs (73%) in the measured order, where the mark was 75% and chance gives 50%. No other reagent or sort of surface was tested. Si(CH₃)₄, which doesn't react, lay above SiCl₄ on 5 of the 5 fluorides that have both values, where the mark was 5 of 6. No single step's measured barrier was found. RPBE has no dispersion term, so can put a state that dispersion binds, as it does a large adsorbed molecule, far too high. The methods' agreement is therefore also counted without it. A search with twice the effort and another seed led DFT to a highest saddle or a product over 0.1 eV lower in 8 of 28 repeated cases (by up to 1.19 eV), and to another sort of outcome in 3. On bare oxides alone, it found a lower one in 4 of 7. "], "members": [{"member": "BBr₃", "note": "F* + BBr₃ → Br* + BFBr₂. The surface after is in the lowest form that was found with the ligand on that atom, and not the path's own. Its own record lists a doubt.", "r²SCAN+rVV10": -1.11, "rev-vdW-DF2": -1.08, "RPBE": -0.82, "HSE06-D3(BJ)": -1.11, "ωB97M-V": -1.16}, {"member": "HBr", "note": "F* + HBr → Br* + HF. The surface after is in the lowest form that was found with the ligand on that atom, and not the path's own. Its own record lists a doubt.", "r²SCAN+rVV10": -0.42, "rev-vdW-DF2": -0.44, "RPBE": -0.2, "HSE06-D3(BJ)": -0.5, "ωB97M-V": -0.45}, {"member": "SiBr₄", "note": "F* + SiBr₄ → Br* + SiFBr₃.", "r²SCAN+rVV10": -0.96, "HSE06-D3(BJ)": -0.91, "rev-vdW-DF2": -0.92, "RPBE": -0.65, "ωB97M-V": -0.98}], "agreement": {"margin": 0.03, "all methods but RPBE": {"on_each_member's_sign": {"agree": 3, "disagree": 0}, "on_each_pair's_order": {"agree": 3, "disagree": 0}}, "all methods": {"on_each_member's_sign": {"agree": 3, "disagree": 0}, "on_each_pair's_order": {"agree": 3, "disagree": 0}}, "rev-vdW-DF2 against r²SCAN+rVV10": {"on_each_member's_sign": {"agree": 3, "disagree": 0}, "on_each_pair's_order": {"agree": 3, "disagree": 0}, "mean_difference": 0.0167, "mean_absolute_difference_as_percent_of_the_mean_size": 3.6, "mean_absolute_difference_in_changes_between_members_as_percent_of_their_mean_size": 8.7}, "HSE06-D3(BJ) against r²SCAN+rVV10": {"on_each_member's_sign": {"agree": 3, "disagree": 0}, "on_each_pair's_order": {"agree": 3, "disagree": 0}, "mean_difference": -0.01, "mean_absolute_difference_as_percent_of_the_mean_size": 5.2, "mean_absolute_difference_in_changes_between_members_as_percent_of_their_mean_size": 18.8}, "ωB97M-V against r²SCAN+rVV10": {"on_each_member's_sign": {"agree": 3, "disagree": 0}, "on_each_pair's_order": {"agree": 3, "disagree": 0}, "mean_difference": -0.0333, "mean_absolute_difference_as_percent_of_the_mean_size": 4.0, "mean_absolute_difference_in_changes_between_members_as_percent_of_their_mean_size": 4.3}, "RPBE against r²SCAN+rVV10": {"on_each_member's_sign": {"agree": 3, "disagree": 0}, "on_each_pair's_order": {"agree": 3, "disagree": 0}, "mean_difference": 0.273, "mean_absolute_difference_as_percent_of_the_mean_size": 32.9, "mean_absolute_difference_in_changes_between_members_as_percent_of_their_mean_size": 13.0}}}]}